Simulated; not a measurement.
{"formula": "Sc3Zn2Sn", "space_group": "Cmmm", "property": "relaxed structure and formation energy", "method": {"name": "r²SCAN", "program": "dft", "known_error": "On alloys and other crystals with few anions or none in our tests, it missed measured formation enthalpies by 0.05 eV per atom and volumes by 1.5% on average. Its competing phases and elements may have used any of our builds. Put on one zero, their energies agreed within 0.13 meV per atom in nine of ten, but about one magnetic run in fifty ended in another state."}, "notes": ["DFT took every step of the relaxation. No distortion of lower symmetry was looked for, except any that an order of spins or orbitals brings, so the crystal may be unstable against one.", "The values with spin–orbit coupling rest on a further run, with no atom moved. All the others leave it out.", "The hull is built from a list of measured and predicted phases of these elements, in the same method. Most of those were relaxed by a learned potential and then loosely by DFT, which in a few left the potential's cell as it was.", "In our tests the cohesive energies of 22 transition metals missed by 0.4 eV per atom on average, and a compound carries its elements' errors in proportion.", "The states at the Fermi level are averaged over about 0.1 eV.", "A label such as Sc1 counts that element's sites, in the structure's order.", "The formation energy is relative to hcp Sc (ferromagnetic in r²SCAN, unlike the real metal; the moments lower that metal by about 40 meV per Sc atom), hcp Zn and grey Sn.", "Our list of phases has no other structure of this formula, so none was compared.", "r²SCAN puts grey tin, the reference for Sn, about 0.1 eV per atom too far below white tin, the metal (against the real difference in Mehl et al., arXiv:2010.07168). So a metal's formation energy can be about 0.1 eV too high for each Sn atom, as our fit to measured intermetallics also finds, with a wide scatter. That changes its energy above the hull only where elemental Sn is a competing phase."], "caution": "Some of these results are doubtful; see the notes after them.", "values": {"formation_energy_eV_per_atom": -0.47, "energy_above_hull_meV_per_atom": 91, "cohesive_energy_eV_per_atom": 3.52, "band_gap_eV": 0.0, "states_at_fermi_level_per_eV_per_atom": 0.56, "unenhanced_sommerfeld_coefficient_mJ_per_K2_per_mol_of_atoms": 1.31, "density_g_per_cm3": 5.37, "volume_Å3_per_atom": 19.82, "magnetic_order": "none", "formation_energy_with_spin_orbit_eV_per_atom": -0.471, "band_gap_with_spin_orbit_eV": 0.0, "states_at_fermi_level_with_spin_orbit_per_eV_per_atom": 0.56, "dimensions_of_bonding": 3, "is_polar": false, "nearest_neighbours_Å": {"Sc–Zn": 2.82, "Sc–Sn": 2.95}, "neighbours": {"Sc1": "4 Sn at 2.95 Å, 4 Zn at 3.02 Å and 6 Sc (4 at 3.45 and 2 at 3.46 Å)", "Sc2": "6 Zn (2 at 2.82 and 4 at 2.95 Å), 2 Sn at 3.03 Å and 6 Sc (2 at 3.26, 2 at 3.45 and 2 at 3.46 Å)", "Zn": "8 Sc (2 at 2.82, 4 at 2.95 and 2 at 3.02 Å), 2 Zn at 3.28 Å and 2 Sn at 3.44 Å", "Sn": "8 Sc (4 at 2.95 and 4 at 3.03 Å), 4 Zn at 3.44 Å and 2 Sn at 3.46 Å"}, "lowest_mixture_of_other_formulas": [{"formula": "Sc5Sn3", "space_group": "P6_3/mcm", "share_of_atoms": 0.444, "formation_energy_eV_per_atom": -0.753, "structure_is_from": "the Materials Project"}, {"formula": "ScZn2", "space_group": "P6/mmm", "share_of_atoms": 0.333, "formation_energy_eV_per_atom": -0.407, "structure_is_by_analogy": true}, {"formula": "ScZn", "space_group": "Pm-3m", "share_of_atoms": 0.222, "formation_energy_eV_per_atom": -0.407, "structure_is_from": "the Materials Project"}], "energy_above_that_mixture_meV_per_atom": 91}, "structure": {"cell": {"a": 4.785, "b": 14.376, "c": 3.458}, "sites": [["Sc", "2a", 0, 0, 0], ["Sc", "4i", 0, 0.3268, 0], ["Zn", "4j", 0, 0.172, 0.5], ["Sn", "2c", 0.5, 0, 0.5]], "relaxed_in": "r²SCAN", "before_relaxation": {"source": "a calculated one from the Alexandria database", "space_group": "Cmmm", "cell": {"a": 4.795, "b": 14.409, "c": 3.49}, "sites": [["Sc", "2a", 0, 0, 0], ["Sc", "4i", 0, 0.3268, 0], ["Zn", "4j", 0, 0.1717, 0.5], ["Sn", "2c", 0.5, 0, 0.5]]}}, "notes_on_the_results": {"notes": ["Started from a learned potential's guess instead, DFT relaxes the crystal into another form, which isn't clearly lower.", "No lower state came from starting with parallel or opposed spins."]}, "run_times": {"relaxation_and_ground_state": ["The learned potential PET-MAD, first guess at the structure, which DFT may not use (6 atoms): 13 s on 4 vCPUs (AMD EPYC).", "r²SCAN single point, 30 runs: from 7 s (6 atoms, 280 k-points, light settings) to 54 s (6 atoms, 768 k-points, spin-polarised) on 4 vCPUs (AMD EPYC), summing to 9.2 min.", "r²SCAN single point, 5 runs (12 atoms, spin-polarised): from 11 s (144 k-points, light settings) to 17 s (384 k-points) on 16 vCPUs (AMD EPYC), summing to 65 s.", "r²SCAN relaxation, 3 runs (6 atoms): from 14 s (320 k-points, spin-polarised, 4 steps) to 33 s (336 k-points, spin-polarised, 10 steps) on 16 vCPUs (AMD EPYC), summing to 75 s.", "r²SCAN relaxation, 3 runs (6 atoms): from 18 s (320 k-points, 7 steps) to 21 s (120 k-points, spin-polarised, 4 steps) on 4 vCPUs (AMD EPYC), summing to 59 s.", "r²SCAN single point with band energies (6 atoms, 384 k-points, bands at 334 k-points): 9 s on 16 vCPUs (AMD EPYC).", "r²SCAN single point with density of states (6 atoms, 144 k-points, 1,152-point k-mesh for the density of states): 15 s on 4 vCPUs (AMD EPYC).", "r²SCAN+SOC single point with density of states (6 atoms, 144 k-points, 1,152-point k-mesh for the density of states): 14 s on 16 vCPUs (AMD EPYC).", "Together these used 86 vCPU-minutes."]}}